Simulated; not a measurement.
{"formula": "MgPdAs", "space_group": "P4/nmm", "property": "orbital make-up of the electronic states", "method": {"name": "r²SCAN, with Löwdin's projections of the states", "program": "our DFT code", "known_error": "In our tests on 61 crystals, our DFT code and VASP agreed within 0.05 eV on a centre and 1 point on a share nine times in ten, but another choice of orbitals often changes a share by 10 to 60% of itself, and typically moves a centre by 0.1 eV, or by 0.3 for an early metal's d and 0.7 for a metal's p."}, "notes": ["Our DFT code projects the states on free atoms' orbitals, made orthogonal by Löwdin's method, and our own script averages over energy, so counts and shares are approximate.", "A shell's centre is the mean energy of the middle 80% of its filled states, over all its element's atoms, and its marks are the means around their 10% and 90% points. Its count includes its share of the bonds, so a formally empty shell has one too.", "Energies are from the Fermi level, and states are counted down to −12 eV, or −17 for As 4s and As 4p. A shell may have gaps between its marks, so its centre is a mean and needn't be a level. Weight in a distant band can pull a mark far out, and the centre too.", "Densities of states are of both spins, and are converged to about 5%, except beside narrow peaks and in dips. Those at the Fermi level are averaged over about 0.1 eV, so beside a steep edge they take in its tail.", "The rest of the states lies in shells that aren't named, such as most elements' outer s, or in no orbital, as between the atoms. Most metals' empty p shells aren't projected on, so their neighbours' counts and shares take in part of that weight."], "caution": "The crystal's structure or ground state is in some doubt; see the notes after the results.", "values": {"filled_shells": {"Pd 4d": {"electrons_per_atom": 9.4, "centre_eV": -3.3, "lower_mark_eV": -5.2, "upper_mark_eV": -1.2}, "As 4s": {"electrons_per_atom": 1.7, "centre_eV": -11.44, "lower_mark_eV": -12.2, "upper_mark_eV": -6.2}, "As 4p": {"electrons_per_atom": 4.2, "centre_eV": -3.52, "lower_mark_eV": -5.9, "upper_mark_eV": -0.6}}, "states_at_the_fermi_level_per_eV_per_atom": 0.46, "mean_states_per_eV_per_atom_in_ranges_from_the_fermi_level": {"−1.5 to 0 eV": 0.58, "−0.3 to 0 eV": 0.52, "0 to 0.3 eV": 0.42, "0 to 1.5 eV": 0.22}, "shares_at_the_fermi_level_percent": {"As 4p": 52, "Pd 4d": 35, "As 4s": 2, "the rest": 11}, "states_at_the_fermi_level_per_eV_per_atom_of_its_element": {"Pd 4d": 0.48, "As 4s": 0.032, "As 4p": 0.73}}, "structure": {"origin_choice": 2, "cell": {"a": 4.153, "c": 6.153}, "sites": [["Mg", "2c", 0.25, 0.25, 0.306], ["Pd", "2a", 0.75, 0.25, 0], ["As", "2c", 0.25, 0.25, 0.7385]], "relaxed_in": "r²SCAN", "starting_structure": "a calculated one from the Alexandria database"}, "ground_state": {"method": "r²SCAN", "program": "our DFT code", "energy_above_hull_meV_per_atom": 56, "magnetic_order": "none"}, "notes_on_the_results": {"notes": ["Within 1.5 eV of the Fermi level the density of states, per eV and atom and averaged over about 0.1 eV, is highest (0.80) at −0.85 eV. It stays above half of that from −1.33 to +0.18 eV. Within 1.5 eV of the Fermi level it is lowest (0.026) at +1.40 eV.", "The remaining notes are on the crystal's structure and ground state.", "The crystal lies 56 meV per atom above another structure of this formula, one from our own calculations in space group I4/mmm."]}, "run_times": {"this_property": ["Our DFT code, r²SCAN single point with density of states (6 atoms, 486 k-points, 2,816-point k-mesh for the density of states): 30 s on 4 vCPUs (AMD EPYC)."]}}